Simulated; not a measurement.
{"formula": "Ba4Mg(CN2)4F2", "space_group": "P2_1/c", "property": "electronic permittivity and Born charges", "method": {"name": "HSE06 perturbation theory, with the ions held, on the structure from r²SCAN", "program": "dft", "known_error": "In our tests of HSE06 on 19 crystals without moments, the electronic permittivity was typically 2% from the measured one, and at worst 35% too low."}, "notes": ["The indices and the reflectance, at normal incidence, hold well below the gap and above the vibrations, and the polarisability is by Clausius and Mossotti's relation. A single permittivity is a mean over directions, and the single index and the reflectance follow from the mean electronic permittivity. The principal indices are listed lowest first, and the birefringence is their spread.", "Tensors have x along a and y in the plane of a and b, and a Born tensor is that of the atom at its site's listed position, with a row for each direction of the field. An element's sites are numbered in the structure's order.", "The structure's stability wasn't tested in HSE06.", "The remaining notes are on the crystal's structure and ground state.", "The gap in r²SCAN is typically 20 to 30% too narrow, by our tests."], "values": {"electronic_permittivity": 3.34, "refractive_index": 1.83, "principal_refractive_indices": [1.787, 1.833, 1.859], "birefringence": 0.073, "reflectance_below_the_gap": 0.085, "electronic_polarisability_Å3_per_formula_unit": 29.9, "electronic_permittivity_tensor": [[3.39, 0, 0.12], [0, 3.36, 0], [0.12, 0, 3.26]], "born_charges_e": [{"site": "Ba1", "mean": 2.68, "tensor": [[2.53, -0.16, -0.12], [0.15, 2.74, 0.18], [-0.03, -0.01, 2.77]]}, {"site": "Ba2", "mean": 2.75, "tensor": [[2.81, 0.17, 0.09], [0.2, 2.84, -0.13], [-0.07, -0.01, 2.61]]}, {"site": "Mg", "mean": 2.74, "tensor": [[2.75, 0.17, 0], [0.15, 2.73, 0.42], [0.18, -0.32, 2.74]]}, {"site": "C1", "mean": 1.2, "tensor": [[0.09, 0.85, -0.74], [0.87, 2.02, -1.99], [-0.75, -1.92, 1.49]]}, {"site": "C2", "mean": 1.11, "tensor": [[2.47, 1.33, 1.57], [1.38, 0.34, 0.76], [1.4, 0.71, 0.54]]}, {"site": "N1", "mean": -1.98, "tensor": [[-1.54, 0.33, 0.3], [0.28, -2.44, -0.98], [0.29, -0.92, -1.97]]}, {"site": "N2", "mean": -1.97, "tensor": [[-1.51, -0.38, 0.33], [-0.43, -2.22, 0.92], [0.25, 0.9, -2.18]]}, {"site": "N3", "mean": -1.94, "tensor": [[-2.5, -0.61, -0.68], [-0.64, -1.63, -0.41], [-0.65, -0.17, -1.7]]}, {"site": "N4", "mean": -1.88, "tensor": [[-2.52, 0.66, -0.77], [0.63, -1.61, 0.35], [-0.67, 0.28, -1.52]]}, {"site": "F", "mean": -1.34, "tensor": [[-1.21, 0.06, 0.02], [0, -1.39, 0.11], [0.12, 0.21, -1.41]]}]}, "structure": {"cell": {"a": 8.393, "b": 8.571, "c": 8.431, "beta": 109.19}, "sites": [["Ba", "4e", 0.2571, 0.1731, 0.7578], ["Ba", "4e", 0.2884, 0.6673, 0.9124], ["Mg", "2a", 0, 0, 0], ["C", "4e", 0.0068, 0.6439, 0.1446], ["C", "4e", 0.4242, 0.0552, 0.1597], ["N", "4e", 0.0014, 0.0427, 0.2555], ["N", "4e", 0.0136, 0.7481, 0.0473], ["N", "4e", 0.2821, 0.0024, 0.0897], ["N", "4e", 0.4362, 0.6122, 0.2674], ["F", "4e", 0.3707, 0.1298, 0.4981]], "relaxed_in": "r²SCAN", "starting_structure": "a calculated one from the Materials Project"}, "ground_state": {"method": "r²SCAN", "program": "dft", "energy_above_hull_meV_per_atom": 0, "magnetic_order": "none"}, "run_times": {"this_property": ["HSE06 single point (38 atoms, 6 k-points): 22 s on 16 vCPUs (AMD EPYC).", "HSE06 DFPT permittivity and Born charges with their ground state (38 atoms, 6 k-points, further k-points of its own for the field's response): 2.4 min on 16 vCPUs (AMD EPYC).", "Together these used 44 vCPU-minutes."]}}